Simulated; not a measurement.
{"series": "F adatoms on faces of Ir", "what_changes": "the face", "about": "These values are gathered from the members' own records, and the series may have further members that aren't given here. A pair of members is compared in the methods that have both. The methods disagree on it if two put it in opposite orders, each by more than any stated margin, and it's otherwise too close to tell if one is within that margin. Signs are counted likewise. A percentage is null where the mean size is within the margin. Agreement between methods doesn't show that they're right.", "quantities": [{"quantity": "barrier for hopping, in the easiest direction, in eV", "methods_and_checks": ["Plane-wave PAW in the DFT code. Sites and paths were searched on a learned potential that was corrected to each member's first method, and were converged in every semilocal one, while any hybrid's values are single points. A barrier for hopping is the highest saddle on the lowest route that was found from the adatom's lowest site to a copy of it, less that site's energy. On flat faces, mostly of metals, r²SCAN+rVV10's barriers have a median error of 26% against 87 measurements, which misses our mark of 20%."], "members": [{"member": "Ir(100)", "r²SCAN+rVV10": 0.285, "PBEsol": 0.223, "RPBE": 0.134}, {"member": "Ir(110)", "note": "Its own record lists a doubt.", "PBEsol": 0.205, "r²SCAN+rVV10": 0.202, "RPBE": 0.266}, {"member": "Ir(111)", "r²SCAN+rVV10": 0.269, "PBEsol": 0.279, "RPBE": 0.344}], "agreement": {"margin": 0.02, "all methods": {"on_each_member's_sign": {"agree": 3, "disagree": 0}, "on_each_pair's_order": {"agree": 1, "disagree": 1, "too_close_to_tell": 1}}, "PBEsol against r²SCAN+rVV10": {"on_each_member's_sign": {"agree": 3, "disagree": 0}, "on_each_pair's_order": {"agree": 1, "disagree": 0, "too_close_to_tell": 2}, "mean_difference": -0.0163, "mean_absolute_difference_as_percent_of_the_mean_size": 9.9, "mean_absolute_difference_in_changes_between_members_as_percent_of_their_mean_size": 86.7}, "RPBE against r²SCAN+rVV10": {"on_each_member's_sign": {"agree": 3, "disagree": 0}, "on_each_pair's_order": {"agree": 1, "disagree": 1, "too_close_to_tell": 1}, "mean_difference": -0.004, "mean_absolute_difference_as_percent_of_the_mean_size": 38.4, "mean_absolute_difference_in_changes_between_members_as_percent_of_their_mean_size": 272.3}}}, {"quantity": "adsorption energy, in eV", "methods_and_checks": ["Plane-wave PAW in the DFT code. Sites and paths were searched on a learned potential that was corrected to each member's first method, and were converged in every semilocal one, while any hybrid's values are single points. An adsorption energy is from the clean slab and the free atom, and is negative where the atom binds. Against 26 measured adsorption energies of metal atoms, nearly all on metals, r²SCAN+rVV10's median error is 26% (0.53 eV; always guessing the measured median gives 15%), and it binds too strongly in 21. That misses our mark of 10%."], "members": [{"member": "Ir(100)", "r²SCAN+rVV10": -3.841, "PBEsol": -4.066, "RPBE": -3.399}, {"member": "Ir(110)", "note": "Its own record lists a doubt.", "PBEsol": -4.264, "r²SCAN+rVV10": -3.974, "RPBE": -3.69}, {"member": "Ir(111)", "r²SCAN+rVV10": -3.435, "PBEsol": -3.725, "RPBE": -3.165}], "agreement": {"margin": 0.02, "all methods": {"on_each_member's_sign": {"agree": 3, "disagree": 0}, "on_each_pair's_order": {"agree": 3, "disagree": 0}}, "PBEsol against r²SCAN+rVV10": {"on_each_member's_sign": {"agree": 3, "disagree": 0}, "on_each_pair's_order": {"agree": 3, "disagree": 0}, "mean_difference": -0.268, "mean_absolute_difference_as_percent_of_the_mean_size": 7.2, "mean_absolute_difference_in_changes_between_members_as_percent_of_their_mean_size": 12.1}, "RPBE against r²SCAN+rVV10": {"on_each_member's_sign": {"agree": 3, "disagree": 0}, "on_each_pair's_order": {"agree": 3, "disagree": 0}, "mean_difference": 0.332, "mean_absolute_difference_as_percent_of_the_mean_size": 8.9, "mean_absolute_difference_in_changes_between_members_as_percent_of_their_mean_size": 31.9}}}]}